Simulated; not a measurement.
{"formula": "ThO2", "space_group": "Fm-3m", "property": "relaxed structure and ground state", "method": {"name": "PBE0", "program": "dft", "in_general": "The crystal is relaxed with density functional theory in a plane-wave PAW code, using PBE0, a hybrid functional with a quarter of exact exchange, with spin. DFT starts from a learned potential's guess (PET-MAD or PET-OMat) where that lies near the starting structure, and from the starting structure too where the guess goes far. A few collinear magnetic orders are tried wherever a moment survives, and the relaxation keeps the starting symmetry unless such an order lowers it. All this is at 0 K, for perfectly ordered crystals, without zero-point energy, spin–orbit coupling, a Hubbard U or long-range dispersion forces. Here r²SCAN relaxes each crystal first and searches its magnetic orders. PBE0 then relaxes it again on a coarser k-mesh, and its energy is corrected to the usual mesh by the change that r²SCAN shows between the two. In HSE06, where we tested it, that leaves an error of about 2 meV per atom in an insulator, and up to 20 in a metal. Where both functionals give a crystal no moments and a gap of over 0.15 eV, and r²SCAN shows that the coarser mesh displaces its structure, that is corrected in the same way."}, "notes": ["Thorium has no stable isotope, so this crystal is radioactive."], "structure": {"cell": {"a": 5.583}, "sites": [["Th", "4a", 0, 0, 0], ["O", "8c", 0.25, 0.25, 0.25]], "relaxed_in": "PBE0", "starting_structure": "a measured one from the Crystallography Open Database", "before_relaxation": {"space_group": "Fm-3m", "cell": {"a": 5.592}, "sites": [["Th", "4a", 0, 0, 0], ["O", "8c", 0.25, 0.25, 0.25]]}}, "values": {"volume_Å3_per_atom": 14.5, "density_g_per_cm3": 10.08, "formation_energy_eV_per_atom": -4.076, "band_gap_eV": 6.88, "least_direct_gap_eV": 6.98, "magnetic_order": "none"}, "measured": ["Measured at an unlisted temperature: a = 5.592 Å (Hund and Dürrwächter, Zeitschrift für anorganische und allgemeine Chemie 265, 67, 1951; COD 1541590). The relaxed volume is 0.5% smaller."], "notes_on_the_results": {"notes": ["Relaxed ThO₂: space group Fm-3m, 3 atoms in the primitive cell, 14.50 Å³ per atom, 10.08 g/cm³", "Neighbours: Th has 8 O at 2.42 Å [ThO₈ cube]. O has 4 Th at 2.42 Å. The shortest Th–Th distance is 3.95 Å.", "Formation energy: −4.076 eV per atom, from fcc Th (space group Fm-3m) and O₂ molecules.", "Magnetism: no moments.", "r²SCAN had relaxed the crystal to 14.65 Å³ per atom.", "Band gap (PBE0): 6.88 eV, indirect, from a point near k = (0.52, 0.52, 0) to a point near k = (0.66, 0.66, 0). At their nearest, the two edges' k-points lie 0.22 Å⁻¹ apart. The least direct gap is 6.98 eV, at a point near k = (0.6, 0.6, 0). On this structure r²SCAN's gap is 4.93 eV, and its least direct gap is 5.01 eV. Here k is in the reciprocal axes of the conventional cell."]}, "run_times": {"this_calculation": ["r²SCAN single point, 4 runs (3 atoms): from 3 s (6×6×6 k-mesh, spin-polarised) to 4 s (1,024 k-points) on 4 vCPUs, summing to 13 s.", "r²SCAN relaxation (3 atoms, 6×6×6 k-mesh, 4 steps): 4 s on 4 vCPUs (Intel Xeon 6975P-C).", "PBE0 relaxation (3 atoms, 4×4×4 k-mesh, 4 steps): 8 s on 16 vCPUs (AMD EPYC).", "r²SCAN single point with band energies, 3 runs (3 atoms, 6×6×6 k-mesh): from 4 s (bands at 70 k-points) to 4 s (bands at 22 k-points) on 4 vCPUs (Intel Xeon), summing to 12 s.", "PBE0 single point with band energies (3 atoms, 5×5×5 k-mesh, bands at 3 k-points): 6 s on 16 vCPUs (AMD EPYC).", "Together these used 5.7 vCPU-minutes."]}}